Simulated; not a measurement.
{"formula": "LaYbS3", "space_group": "Pnma", "property": "electric field gradients and quadrupole couplings", "method": {"name": "r²SCAN", "program": "dft", "known_error": "In our tests on 74 crystals, none a known magnet or with a U, 83 quadrupole couplings lay typically 10% from the measured ones, but small ones can be far off, and in four salts with nearly degenerate d orbitals Fe's Mössbauer splittings were mostly 1.6 to 3 times too large."}, "notes": ["The gradients are for atoms at rest. Vzz is the tensor's principal value of largest size. A coupling is the size of eQVzz/h, for the isotope's tabulated quadrupole moment Q (Stone, IAEA, INDC(NDS)-0833, 2021). A site's number counts its element's sites in the structure's order.", "Spin–orbit coupling is left out, which can move the gradients at and beside Yb. In our tests it moved some heavy elements' by next to nothing, and Bi's in Bi₂Se₃ by over half.", "The gradients are those of the magnetic state, whose order, uneven filling of the orbitals or slight distortion can give a site a gradient or an asymmetry that the structure's symmetry forbids. Where it makes a site's atoms differ, the largest is given. An NQR line leaves out the hyperfine field of that order, which would split it.", "The remaining notes are on the crystal's structure and ground state.", "r²SCAN binds trivalent Yb too weakly, by about 0.6 eV for each Yb atom beyond its usual error, and divalent YbCl₂ by 0.4, in our tests against measurement. It also puts Yb's filled 4f levels too high, which narrows the gap of a compound of divalent Yb or closes it.", "The ground state's band edges weren't searched for again with spin–orbit coupling, so its gap with that may be too wide. The ground state's two gaps alone don't show whether spin–orbit coupling has inverted the bands.", "Beside the open 4f shell of trivalent Ce, Eu or Yb, the gap in r²SCAN usually opens at the 4f levels, and was 4 to 8 times too narrow in our tests on five oxides.", "r²SCAN can choose the wrong magnetic order, or give one to a crystal that really has none."], "caution": "Some of these results are doubtful; see the notes after them.", "values": {"sites": {"La": {"Vzz_1e21_V_per_m2": -11.0, "asymmetry": 0.4, "Vzz_axis": "at 16° to its shortest bond (to S)", "isotope": "139La", "quadrupole_coupling_size_MHz": 54.7, "highest_NQR_line_MHz": 11.5}, "Yb": {"Vzz_1e21_V_per_m2": null}, "S1": {"Vzz_1e21_V_per_m2": 1.4, "asymmetry": 0.92, "isotope": "33S", "quadrupole_coupling_size_MHz": 2.35, "highest_NQR_line_MHz": 1.33}, "S2": {"Vzz_1e21_V_per_m2": 2.7, "asymmetry": 0.64, "isotope": "33S", "quadrupole_coupling_size_MHz": 4.53, "highest_NQR_line_MHz": 2.41}}}, "structure": {"cell": {"a": 7.418, "b": 9.958, "c": 6.665}, "sites": [["La", "4c", 0.0939, 0.25, 0.463], ["Yb", "4a", 0, 0, 0], ["S", "4c", 0.4531, 0.25, 0.6326], ["S", "8d", 0.1873, 0.5678, 0.6766]], "relaxed_in": "r²SCAN", "starting_structure": "a calculated one from the Materials Project"}, "ground_state": {"method": "r²SCAN", "program": "dft", "energy_above_hull_meV_per_atom": 67, "magnetic_order": "antiferromagnetic", "kind_of_order_is_decided_in_this_method": false}, "notes_on_the_results": {"notes": ["In 10²¹ V/m², Vzz comes out as −5.58 (asymmetry 0.55) at Yb. That isn't given as a value, since the f shell may be partly filled, and this calculation can't be relied on for which of its orbitals are filled.", "Where the asymmetry is near 1, Vzz's sign and axis say little.", "The remaining notes are on the crystal's structure and ground state.", "The crystal's relaxation began in space group Pna2_1 with 20 atoms in the primitive cell, and ended within 0.03 Å of the higher symmetry of space group Pnma.", "Another structure of this formula, a measured one (COD 1532896) in space group Cmcm, lies 15 meV per atom below the crystal.", "The magnetic order is undecided, since the lowest states are too close to rank with confidence."]}, "run_times": {"this_property": ["r²SCAN single point with electric field gradients, 2 runs (40 atoms, spin-polarised): 13 min (60 k-points) and 22 min (120 k-points) on 16 vCPUs (AMD EPYC)."]}}